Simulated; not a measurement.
{"formula": "ZnMnO3", "space_group": "Pnma", "property": "refractive index and optical absorption", "method": {"name": "r²SCAN+U by independent particles, moved to HSE06's gap, without excitons, local fields, phonons or spin–orbit coupling", "program": "dft", "known_error": "We have no test on magnets, and in our tests on 54 other crystals with direct gaps over 1.2 eV, it missed the refractive index measured below the gap by 3% on average."}, "notes": ["In a magnet one shift for all transitions is crude, and those within an ion's own shell, which colour many such crystals, are missing.", "The onsets share the error of HSE06's gap. In our tests on 44 magnetic insulators of 3d metals, HSE06 missed the measured gap, mostly an edge of absorption, by 0.7 eV on average, and was usually too wide.", "Coordinates of k are in the reciprocal axes of the conventional cell.", "The remaining notes are on the crystal's structure and ground state.", "In our tests on oxides, the gap in r²SCAN with a U missed measured ones by 0.5 eV on average, and was about as often too wide as too narrow.", "r²SCAN+U can choose the wrong magnetic order, or give one to a crystal that really has none."], "caution": "The crystal's structure or ground state is in some doubt; see the notes after the results.", "values": {"refractive_index_at_long_wavelengths": 2.3, "electronic_permittivity": 5.29, "refractive_index_at_589_nm": 2.43, "refractive_index_at_589_nm_by_polarisation": {"along a": 2.31, "along b": 2.47, "along c": 2.52}, "birefringence_at_long_wavelengths": 0.159, "birefringence_at_589_nm": 0.214, "abbe_number": 12, "onset_of_direct_absorption_at_1_per_μm_eV": 3.33, "onset_above_band_gap_eV": 0.34, "onset_of_direct_absorption_at_10_per_μm_eV": 3.44, "direct_absorption_at_589_nm_per_μm": 0, "efficiency_of_an_ideal_solar_cell_0.5_μm_thick_by_direct_absorption_percent": 2.3}, "structure": {"cell": {"a": 9.446, "b": 2.934, "c": 8.053}, "sites": [["Zn", "4c", 0.1095, 0.25, 0.0943], ["Mn", "4c", 0.0694, 0.25, 0.6334], ["O", "4c", 0.025, 0.25, 0.8601], ["O", "4c", 0.0631, 0.25, 0.3947], ["O", "4c", 0.3037, 0.25, 0.1434]], "relaxed_in": "r²SCAN+U (U = 1.7 eV on Mn)", "starting_structure": "a calculated one from the Alexandria database"}, "ground_state": {"method": "r²SCAN+U", "program": "dft", "energy_above_hull_meV_per_atom": 88, "magnetic_order": "ferromagnetic", "kind_of_order_is_decided_in_this_method": false}, "notes_on_the_results": {"notes": ["Every transition is moved up by 1.22 eV, which makes the least direct gap 3.09 eV, as in HSE06. The band gap in HSE06 is 2.99 eV, and without phonons nothing is absorbed between the two.", "The transition across r²SCAN+U's least direct gap, at the zone-boundary point k = (0.5, 0, 0.5), is weak: its Kane energy 2|p|²/m is 0.03 eV, as a mean over polarisations (0.00 along a, 0.09 along b and 0.00 along c). Several states lie at each end, and the Kane energy is summed over those at one end. The first transition at that point whose mean Kane energy is 1 eV or more lies 1.74 eV higher.", "Some polarisation reaches 1 per μm at 3.24 eV, and at 3.42 eV all of them do, a spread of 0.18 eV. By axis, it is first reached at 3.42 eV along a, 3.24 eV along b and 3.33 eV along c.", "Up to 10 eV, the mean ε₂, smoothed by 0.1 eV, has a peak of 7.8 at 5.2 eV.", "Sunlight (AM1.5G) offers 1.9 mA/cm² above the band gap of 2.99 eV, of which a film 500 nm thick on a mirror, with no reflection at its front, absorbs 0.9 by direct transitions. With only the radiative loss of a perfect absorber with that gap, a film's efficiency would be 2.3%.", "The remaining notes are on the crystal's structure and ground state.", "Another structure of this formula, one from the Materials Project in space group R-3, lies 81 meV per atom below the crystal.", "The magnetic order is undecided, since the lowest states are too close to rank with confidence.", "The gap depends on the order: in r²SCAN+U and on the same k-points, another state, with opposed spins and no net moment, has a gap that is 0.07 eV wider."]}, "run_times": {"this_property": ["HSE06 single point with band energies (20 atoms, 63 k-points, bands at 10 k-points, spin-polarised): 54 s on 16 vCPUs (AMD EPYC).", "r²SCAN+U single point with independent-particle optics (20 atoms, 180 k-points, 90-point k-mesh for the optics, 169 bands, k·p interpolation between the k-points, spin-polarised): 48 s on 16 vCPUs (AMD EPYC).", "r²SCAN+U single point with independent-particle optics (20 atoms, 180 k-points, 1 k-point for the optics, 48 empty bands, spin-polarised): 52 s on 16 vCPUs (AMD EPYC).", "Together these used 41 vCPU-minutes."]}}